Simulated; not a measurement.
{"material": "amorphous Hf₇₀Zr₂₀Al₁₀ oxide", "nominal_atomic_percent": {"Al": 3.39, "Hf": 23.73, "O": 66.1, "Zr": 6.78}, "how_its_cells_were_made": "The learned potential PET-MAD-S 1.6 cooled 6 melts of about 101 atoms (starting temperature 4200 to 4500 K) at 93 to 98 K/ps, with its pressure corrected to DFT's, to 45% of their starting temperature, and then to 300 K in a few ps. VASP, in r²SCAN+rVV10 without spin, then relaxed each glass's atoms and volume at 0 K. Springs kept the hot anions from pairing. So fast a quench leaves more disorder than a real glass has, and the composition may really crystallise or unmix.", "cell": "Number 3 of 6. One cell's values scatter about the glass's.", "atoms_in_the_cell": {"Al": 4, "Hf": 24, "O": 68, "Zr": 7}, "structure": {"method": "A learned potential's quench, last relaxed in r²SCAN+rVV10 by our DFT code.", "cubic_cell_side_angstrom": 10.761, "positions_angstrom": {"Al": [[9.46, 0.24, 2.77], [9.38, 2.08, 6.17], [10.41, 4.64, 6.08], [0.24, 1.12, 0.46]], "Hf": [[6.5, 0.86, 6.19], [6.81, 5.59, 1.75], [6.92, 9.06, 8.81], [7.56, 8.36, 3.41], [4.44, 8.5, 2.29], [0.25, 9.84, 5.39], [2.07, 0.68, 3.12], [9.39, 7.59, 0.39], [5.16, 0.78, 3.03], [0.99, 5.65, 8.89], [6.94, 2.53, 8.93], [3.07, 0.08, 6.96], [1.16, 2.38, 8.38], [10.54, 7.05, 3.48], [3.63, 7.75, 8.33], [2.68, 6.59, 5.48], [5.14, 8.65, 5.5], [10.36, 3.48, 2.95], [4.64, 3.39, 0.9], [1.73, 8.7, 0.51], [4.06, 3.15, 8.01], [4.24, 0.36, 10.37], [5.97, 5.12, 5.76], [2.69, 3.34, 4.98]], "O": [[4.74, 5.26, 1.9], [10.52, 5.97, 10.52], [1.2, 2.53, 3.68], [0.15, 3.76, 9.46], [6.12, 0.04, 9.62], [1.53, 0.05, 1.05], [8.05, 10.05, 2.53], [0.59, 5.32, 2.73], [6.56, 3.17, 5.56], [1.04, 10.71, 7.3], [1.33, 4.81, 5.58], [5.96, 2.68, 2.33], [8.25, 4.1, 9.0], [3.25, 8.73, 6.5], [5.79, 10.71, 1.3], [10.67, 2.96, 6.93], [6.79, 1.08, 4.23], [9.68, 5.97, 5.02], [2.95, 1.38, 8.94], [9.64, 0.21, 0.99], [3.18, 5.1, 4.02], [8.7, 7.0, 2.34], [6.69, 5.07, 3.82], [8.0, 1.82, 7.29], [2.39, 4.12, 8.59], [4.15, 4.16, 6.18], [2.61, 2.18, 6.68], [8.2, 7.52, 8.46], [9.04, 1.89, 3.07], [2.69, 7.46, 1.83], [3.67, 1.95, 3.89], [0.02, 8.76, 10.02], [6.97, 7.55, 5.21], [9.36, 3.46, 4.95], [2.04, 10.76, 5.06], [8.06, 6.03, 0.04], [1.2, 7.78, 4.71], [9.36, 8.5, 4.51], [4.69, 10.73, 5.65], [3.72, 9.29, 0.46], [7.79, 8.82, 0.01], [5.34, 1.64, 7.56], [4.69, 6.75, 6.5], [5.76, 4.27, 8.18], [7.48, 5.67, 6.93], [10.18, 8.69, 6.98], [9.59, 0.45, 5.64], [10.7, 2.75, 1.1], [10.29, 5.76, 7.5], [6.17, 4.59, 0.02], [5.81, 9.43, 3.71], [0.18, 1.03, 9.5], [8.48, 10.44, 8.97], [3.57, 10.18, 2.96], [2.26, 7.27, 9.82], [2.2, 6.56, 7.44], [5.03, 2.44, 9.91], [4.02, 7.62, 4.12], [0.16, 8.08, 1.71], [2.74, 4.05, 0.81], [3.79, 1.5, 1.31], [6.66, 9.63, 6.87], [0.23, 10.5, 3.4], [8.55, 4.25, 2.03], [7.96, 2.08, 10.59], [5.55, 7.44, 9.04], [3.71, 9.76, 8.68], [6.22, 7.51, 2.02]], "Zr": [[8.82, 7.21, 6.4], [6.96, 5.77, 9.0], [9.33, 4.11, 10.69], [10.31, 9.98, 8.54], [2.71, 5.47, 2.12], [7.65, 0.07, 0.44], [7.4, 3.06, 3.73]]}}, "density": {"method": "The volume that VASP's r²SCAN+rVV10 gave after the learned potential's quench.", "known_error": "It was 4% from the measured density (root mean square) in 45 oxide glasses and dense films.", "g_per_cm3": 8.15}, "thermal_conductivity": {"method": "Calculated by the harmonic theory of Allen and Feldman, in r²SCAN+rVV10 without spin, by our plane-wave PAW DFT code. That relaxed the cell's atoms again at its volume, to 0.003 eV/Å, and found its force constants by perturbation theory, at 500 eV and Γ. They were interpolated to 4×4×4 wavevectors, with the long-ranged forces of the Born charges. A mode's diffusivity sums its couplings to the others by the heat flux, and we gave that sum's delta function a Gaussian's standard deviation of 1.1 meV, which is four spacings of the lower half of the modes. The modes have Bose–Einstein statistics, and the structure is frozen at every temperature. Anharmonicity, the long free paths of sound waves, any electrons' heat and a film's interfaces are left out.", "known_error": "It usually reads low, and it failed its check on films. For about 55 bulk oxide glasses at room temperature, it gave a median 0.8 of the measured value, and 0.65 to 1.1 for eight in ten. About a quarter of those were measured as diffusivities, which we multiplied by our own heat capacities. For 19 oxide and nitride films the median was 0.8 too, but that range was 0.5 to 1.6, and it predicted the changes between one laboratory's films no better than assuming none. In–Zn and In–Ga–Zn oxides read 0.45 to 0.75, and no oxide of Hf or Zr could be checked. Other temperatures are nearly unchecked, and the cold values can be much lower still, as Si₃N₄'s was at 100 K.", "at_300_k_w_per_m_k": 0.894, "along_x_y_and_z_at_300_k_w_per_m_k": [0.936, 0.856, 0.891], "by_temperature_w_per_m_k": {"100 K": 0.416, "150 K": 0.59, "200 K": 0.724, "250 K": 0.823, "300 K": 0.894, "400 K": 0.984, "500 K": 1.03, "600 K": 1.06}}, "dielectric_response": {"method": "Perturbation theory in r²SCAN+rVV10 by our DFT code, on a shifted 2×2×2 mesh, with the ions' part from the harmonic modes at Γ. One soft mode can dominate that part in a cell.", "known_error": "These weren't themselves checked against measurements. In 356 oxide cells both constants were a median 2% above those of a method in VASP, whose static constant erred by about 25% against measured oxides. That one was 1.6 to 1.8 times too high for five of nine films with much La or Zr, and only 0.4 to 0.6 of the four highest measured constants, those of Nb₂O₅, SrTa₂O₆, LaLuO₃ and a bismuth borate.", "electronic_dielectric_constant": 4.33, "static_dielectric_constant": 18.3, "mean_born_charges_e": {"Al": 3.02, "Hf": 4.99, "O": -2.46, "Zr": 5.04}}, "run_times": ["r²SCAN+rVV10 relaxation, perturbation theory with a field and Allen–Feldman sums in our DFT code (103 atoms): 843 s on 16 vCPUs (AMD EPYC)."]}